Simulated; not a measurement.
{"material": "amorphous SiO₂/largely crystalline HfO₂ with an oxide layer of 50% V and 50% Y, at 3.6×10¹⁴ cations/cm²", "family": "thinner and thicker dipole layers between amorphous silica and largely crystalline hafnia", "design": {"dopant": "V", "codopant": "Y", "share": 50, "cations": 4}, "added_cations_1e14_per_cm2": {"V": 1.81, "Y": 1.81}, "method": "Learned potentials made this structure. NEP89 quenched the two films, and PET-MAD relaxed them, and then, with every mass set to 25 u, melted the middle of the stack at 5000 K, held it at 3200 K for 4.5 ps, cooled it to 1400 K in 9 ps and then to 100 K, and relaxed it. r²SCAN at 500 eV (PAW, Γ point, dipole correction) then relaxed it for up to 12 steps, towards 0.12 eV/Å. Atoms tagged 0 stayed where the potentials put them, and those tagged 2 moved as one body. The undoped stacks' and crystalline oxides' values were calculated beforehand in the DFT code, with the same PAW files. A threshold shift is the vacuum step of a blank, which is the same stack with a layer of HfO₂, less this stack's. The blank's layer has as many cations as this one. What HSE06 adds to the blank is taken from a blank with eight. No cell was tested for whether bonds still join the silica to the hafnia.", "check_against_measurements": "At this dose the method failed its check. With La, Al and Y, mean shifts from the blank were 0.165 V off, where predicting no shift gives 0.166, though the three came out in the measured order. From the stack with no layer, which wasn't the check's zero, they were 0.05 V off. The measured values were interpolated or scaled from other doses, and the other elements and quantities are unchecked at this one. No measured shift was compared for V. Measured with Y alone, in other stacks: −0.14 V for 0.1 nm of its oxide, and −0.22 V for 0.7 nm (Zheng et al., IEEE Transactions on Electron Devices, 2022).", "limits": "There is no silicon channel, gate metal or fixed charge, and the layer was put at the interface by hand. The potentials have no explicit long-range electrostatics. PET-MAD's energies favour large dipoles more than r²SCAN's do, so it probably exaggerates differences between layers. The slab's free faces can set its gap. The melt's height is fixed by an assumed volume for each oxide, which the added thickness mostly repeats.", "note": "This is one small glass. Its step scatters from glass to glass by 0.6 to 1.2 V, depending on the layer, so only the mean of many is a prediction. A state's shares are as the DFT code divides it among the atoms, and another division would give other shares.", "zero_of_the_shifts": "The blank only adds HfO₂ to HfO₂, which should shift nothing, yet its vacuum step lies 0.21 ± 0.05 V from that of the stack with no layer, for an unknown cause. So the zero of these shifts is unsure by about that much, and those from the blank were mostly more negative than the measured ones. This layer's mean shift is negative from the blank and positive from the stack with no layer, so the calculation doesn't show which way it moves a threshold.", "threshold_shift_of_all_cells_V": {"mean": -0.202, "standard_error": 0.075, "cells": 128, "mean_from_the_stack_with_no_layer": 0.011}, "r2SCAN": {"vacuum_step_hafnia_less_silica_eV": -1.956, "slab_gap_eV": 1.863, "highest_filled_state_shares": {"O": 0.92, "Si": 0.03, "Hf": 0.0, "Y": 0.05, "V": 0.0}, "lowest_empty_state_shares": {"O": 0.27, "Si": 0.0, "Hf": 0.04, "Y": 0.0, "V": 0.69}, "threshold_shift_V": 0.36, "largest_force_left_eV_per_angstrom": 0.753, "dopants": {"V": {"effective_coordination_number": 4.06, "oxygen_bond_angstrom": 1.734, "share_of_its_oxygens_on_Si": 0.22, "share_of_its_oxygens_on_Hf": 0.78}, "Y": {"effective_coordination_number": 3.85, "oxygen_bond_angstrom": 2.195, "share_of_its_oxygens_on_Si": 0.88, "share_of_its_oxygens_on_Hf": 0.25}}, "Si_O_Si_bridges": 42, "oxygens_on_one_Si": 12, "O_O_bonds": 0}, "structure_from_the_learned_potentials": {"cell_angstrom": [10.5, 10.5, 28.0], "elements": "O O Si O O O O O O Si Si O Si Si Si O O O Si O O O Si O O O Si Si O O Si O O O Si O Si O O Si O O O O O Si O Si O Si Si O O Si Si Si O O O O O Si O O O O Si Si O O O O Hf O O Hf Hf O O Hf O O O Hf O O O O O O O O O Hf O O O Hf Hf O O Hf O Hf O O Hf O Hf O Hf O O O Hf O Hf Hf O O O O O Hf Hf O Hf Hf Hf Hf O O O O O O Hf O O O O Hf O O O O Y O O O V O O O Y V", "tags": "011110111000001011111011111000010110111000100010011000110110111011010101211221211111222112112222112221111222212121111222221121121111112211222222111111111111", "positions_angstrom": [[4.499, 5.243, 8.051], [1.675, 2.724, 10.014], [5.408, 2.694, 10.584], [7.941, 10.166, 14.289], [2.82, 8.503, 11.77], [5.368, 9.921, 7.88], [4.833, 7.114, 12.099], [8.965, 0.086, 10.306], [9.377, 5.926, 10.974], [0.792, 3.009, 8.701], [7.914, 2.068, 6.427], [8.447, 5.785, 8.56], [2.76, 0.124, 5.686], [0.438, 2.083, 5.916], [8.444, 6.74, 9.847], [2.792, 8.955, 5.273], [1.538, 3.073, 12.729], [9.206, 8.126, 9.453], [0.038, 6.776, 11.86], [10.008, 8.345, 11.855], [0.932, 9.62, 10.107], [0.823, 3.657, 5.532], [3.174, 6.826, 11.763], [6.012, 1.355, 9.845], [7.081, 8.105, 12.912], [8.106, 2.528, 11.395], [1.504, 2.002, 11.459], [3.788, 9.513, 8.074], [1.086, 4.467, 7.982], [6.609, 2.054, 5.422], [2.963, 7.455, 6.104], [3.646, 5.809, 10.462], [4.731, 3.863, 5.796], [7.015, 6.975, 10.543], [4.5, 4.75, 9.631], [4.02, 1.155, 5.268], [0.812, 2.778, 14.184], [0.335, 8.309, 17.192], [3.926, 2.692, 17.132], [8.201, 5.135, 7.103], [9.337, 1.757, 5.673], [6.716, 5.608, 6.534], [10.48, 1.513, 11.643], [8.079, 3.522, 7.131], [2.84, 0.066, 7.306], [6.01, 0.874, 8.296], [6.017, 4.233, 10.267], [5.057, 2.26, 5.954], [9.622, 5.495, 6.333], [9.234, 1.702, 10.604], [5.258, 1.377, 13.464], [3.342, 8.028, 7.581], [1.396, 0.926, 5.226], [5.08, 5.308, 6.521], [2.416, 9.711, 10.815], [6.394, 6.861, 12.09], [7.493, 1.018, 7.617], [2.467, 0.693, 11.572], [1.47, 6.55, 11.234], [1.676, 6.366, 6.121], [4.019, 3.18, 9.849], [6.609, 9.302, 13.846], [9.78, 2.686, 9.386], [4.261, 6.503, 5.723], [3.515, 9.731, 9.633], [10.314, 5.996, 13.305], [0.707, 5.04, 6.47], [9.891, 9.234, 10.455], [0.707, 1.94, 7.498], [5.123, 2.315, 12.152], [5.08, 1.998, 7.567], [5.655, 10.369, 13.053], [9.148, 4.745, 21.235], [5.673, 10.336, 19.075], [5.852, 8.834, 15.206], [3.896, 2.158, 22.34], [7.396, 2.159, 22.342], [1.159, 1.18, 14.415], [5.645, 6.107, 22.715], [2.307, 9.106, 17.425], [0.336, 2.804, 17.215], [3.862, 7.898, 17.063], [1.644, 0.598, 16.853], [8.015, 1.266, 15.335], [0.392, 8.881, 20.959], [9.149, 3.303, 22.764], [3.896, 8.881, 20.956], [7.778, 8.344, 17.194], [7.532, 2.768, 16.932], [3.9, 6.159, 20.757], [9.49, 0.058, 16.661], [2.375, 9.353, 15.162], [7.39, 8.88, 20.957], [9.141, 9.993, 21.242], [7.394, 6.161, 20.757], [9.142, 0.859, 22.715], [2.165, 7.586, 18.855], [0.441, 6.542, 18.68], [5.644, 9.997, 21.245], [7.401, 3.63, 20.948], [2.145, 3.3, 22.758], [0.455, 1.266, 18.571], [5.706, 2.424, 18.846], [5.642, 3.919, 17.453], [9.199, 5.063, 19.127], [0.396, 6.161, 20.755], [5.649, 4.747, 21.233], [5.645, 0.862, 22.721], [0.393, 7.404, 22.345], [9.155, 10.208, 19.048], [3.895, 7.405, 22.345], [6.895, 0.354, 16.855], [9.14, 8.549, 22.769], [5.604, 5.067, 19.084], [9.168, 3.916, 17.527], [2.134, 10.275, 19.11], [7.475, 6.596, 18.679], [0.394, 2.158, 22.339], [2.144, 6.105, 22.711], [3.898, 3.629, 20.947], [2.144, 0.858, 22.712], [0.392, 0.91, 20.756], [5.739, 7.591, 18.617], [7.324, 1.241, 18.632], [7.391, 7.405, 22.346], [0.362, 5.384, 17.019], [2.178, 3.788, 17.376], [2.144, 9.992, 21.24], [5.641, 9.128, 17.124], [3.931, 6.489, 18.592], [2.839, 6.237, 13.286], [9.114, 2.3, 18.878], [2.135, 5.047, 19.019], [7.411, 5.241, 17.192], [3.902, 0.91, 20.758], [2.144, 8.548, 22.768], [3.931, 1.234, 18.637], [2.148, 2.355, 18.914], [7.392, 0.911, 20.758], [0.396, 3.63, 20.945], [5.641, 8.552, 22.774], [2.148, 4.744, 21.233], [9.145, 6.107, 22.713], [5.647, 3.305, 22.76], [3.928, 5.149, 17.061], [1.659, 3.777, 15.202], [8.596, 4.304, 12.518], [9.659, 2.905, 14.364], [6.965, 5.503, 12.771], [3.999, 10.421, 17.082], [9.264, 9.121, 17.582], [6.439, 2.024, 14.417], [9.231, 7.597, 18.983], [3.884, 1.232, 14.414], [1.47, 5.95, 14.67], [2.5, 0.491, 15.26]]}, "structure_after_r2SCAN": {"cell_angstrom": [10.5, 10.5, 28.0], "elements": "O O Si O O O O O O Si Si O Si Si Si O O O Si O O O Si O O O Si Si O O Si O O O Si O Si O O Si O O O O O Si O Si O Si Si O O Si Si Si O O O O O Si O O O O Si Si O O O O Hf O O Hf Hf O O Hf O O O Hf O O O O O O O O O Hf O O O Hf Hf O O Hf O Hf O O Hf O Hf O Hf O O O Hf O Hf Hf O O O O O Hf Hf O Hf Hf Hf Hf O O O O O O Hf O O O O Hf O O O O Y O O O V O O O Y V", "tags": "011110111000001011111011111000010110111000100010011000110110111011010101211221211111222112112222112221111222212121111222221121121111112211222222111111111111", "positions_angstrom": [[4.499, 5.243, 8.051], [1.882, 2.655, 9.812], [5.651, 2.893, 10.525], [8.85, 10.559, 13.735], [2.831, 8.558, 11.794], [5.368, 9.921, 7.88], [5.181, 7.768, 11.919], [9.175, 0.132, 10.474], [9.531, 6.002, 10.89], [0.792, 3.009, 8.701], [7.914, 2.068, 6.427], [8.447, 5.785, 8.56], [2.76, 0.124, 5.686], [0.438, 2.083, 5.916], [8.628, 6.829, 9.739], [2.792, 8.955, 5.273], [2.05, 3.235, 12.478], [9.464, 8.191, 9.402], [0.116, 6.74, 11.949], [10.295, 8.34, 11.83], [1.096, 9.731, 10.092], [0.823, 3.657, 5.532], [3.66, 7.094, 11.86], [6.055, 1.462, 9.826], [7.649, 8.524, 12.43], [8.394, 2.566, 11.58], [1.835, 2.09, 11.316], [3.788, 9.513, 8.074], [1.086, 4.467, 7.982], [6.609, 2.054, 5.422], [2.963, 7.455, 6.104], [3.962, 6.104, 10.526], [4.731, 3.863, 5.796], [7.178, 7.183, 10.312], [4.674, 4.935, 9.659], [4.02, 1.155, 5.268], [1.679, 2.853, 14.024], [1.624, 8.593, 16.802], [5.284, 2.91, 16.725], [8.201, 5.135, 7.103], [9.337, 1.757, 5.673], [6.716, 5.608, 6.534], [10.821, 1.637, 11.666], [8.079, 3.522, 7.131], [2.84, 0.066, 7.306], [6.01, 0.874, 8.296], [6.264, 4.367, 10.005], [5.057, 2.26, 5.954], [9.622, 5.495, 6.333], [9.472, 1.742, 10.744], [6.116, 1.815, 13.382], [3.342, 8.028, 7.581], [1.396, 0.926, 5.226], [5.08, 5.308, 6.521], [2.567, 9.778, 10.807], [6.686, 7.314, 11.875], [7.493, 1.018, 7.617], [2.754, 0.764, 11.484], [1.675, 6.35, 11.855], [1.676, 6.366, 6.121], [4.14, 3.44, 10.162], [7.48, 9.685, 13.493], [9.869, 2.729, 9.479], [4.261, 6.503, 5.723], [3.65, 9.678, 9.645], [10.196, 5.947, 13.328], [0.707, 5.04, 6.47], [10.089, 9.27, 10.473], [0.707, 1.94, 7.498], [5.726, 2.737, 12.138], [5.08, 1.998, 7.567], [6.415, 10.796, 12.96], [10.505, 5.027, 20.82], [7.042, 10.585, 18.71], [7.015, 9.081, 14.904], [5.254, 2.44, 21.926], [8.754, 2.441, 21.928], [1.963, 1.237, 14.107], [7.002, 6.389, 22.3], [3.627, 9.319, 17.046], [1.706, 3.142, 16.984], [5.191, 8.122, 16.711], [2.818, 0.844, 16.496], [9.092, 1.547, 14.931], [1.75, 9.164, 20.544], [10.506, 3.585, 22.35], [5.253, 9.163, 20.541], [9.041, 8.555, 16.83], [8.773, 2.978, 16.59], [5.257, 6.441, 20.342], [10.58, 0.196, 16.103], [3.58, 9.572, 14.823], [8.748, 9.162, 20.542], [10.498, 10.276, 20.827], [8.751, 6.443, 20.342], [10.499, 1.141, 22.3], [3.46, 7.823, 18.453], [1.728, 6.786, 18.217], [7.001, 10.279, 20.83], [8.758, 3.913, 20.534], [3.502, 3.582, 22.343], [1.809, 1.582, 18.258], [7.033, 2.68, 18.488], [6.98, 4.152, 17.066], [10.533, 5.294, 18.69], [1.754, 6.444, 20.34], [7.006, 5.029, 20.819], [7.002, 1.144, 22.306], [1.75, 7.686, 21.93], [10.549, 10.48, 18.589], [5.252, 7.687, 21.93], [8.1, 0.6, 16.471], [10.497, 8.831, 22.354], [6.975, 5.316, 18.692], [10.456, 4.134, 17.075], [3.453, 10.549, 18.717], [8.809, 6.837, 18.245], [1.752, 2.44, 21.924], [3.501, 6.387, 22.296], [5.256, 3.911, 20.532], [3.502, 1.14, 22.297], [1.749, 1.192, 20.341], [7.052, 7.819, 18.29], [8.628, 1.504, 18.238], [8.748, 7.687, 21.931], [1.5, 5.713, 16.489], [3.578, 4.022, 16.93], [3.501, 10.274, 20.825], [6.931, 9.344, 16.818], [5.25, 6.727, 18.187], [3.637, 6.435, 13.33], [10.408, 2.544, 18.464], [3.433, 5.299, 18.555], [8.724, 5.468, 16.757], [5.259, 1.192, 20.343], [3.501, 8.83, 22.353], [5.282, 1.488, 18.244], [3.552, 2.628, 18.514], [8.749, 1.193, 20.344], [1.754, 3.912, 20.53], [6.999, 8.834, 22.359], [3.505, 5.026, 20.819], [10.502, 6.389, 22.298], [7.004, 3.587, 22.345], [5.296, 5.364, 16.691], [2.668, 3.862, 14.837], [8.515, 4.521, 12.524], [10.594, 3.006, 14.499], [7.056, 5.94, 12.626], [5.276, 10.611, 16.794], [10.552, 9.373, 17.145], [7.383, 2.471, 14.231], [10.549, 7.844, 18.594], [4.741, 1.69, 14.316], [1.868, 5.884, 14.106], [3.417, 0.698, 14.872]]}, "run_times": ["melt and quench of 2 cells with the learned potential PET-MAD, 64 runs (156 atoms): 1,928 to 7,287 s each on 4 vCPUs (AMD EPYC, Intel Xeon).", "r²SCAN relaxation, 128 runs (156 atoms): 80 to 894 s each on 16 vCPUs (AMD EPYC, Intel Xeon).", "HSE06 single point, 4 runs (156 atoms): 507 to 569 s each on 16 vCPUs (AMD EPYC)."]}